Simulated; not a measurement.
{"formula": "In4Sb3Se", "space_group": "I-42m", "property": "electron–phonon coupling and superconductivity", "method": {"name": "Harmonic phonons and their coupling to the electrons by linear response in PBEsol, with spin–orbit coupling, and then the isotropic Eliashberg equations, with an assumed μ* of 0.13, the conventional value (arXiv:cond-mat/9604124), which we take at the phonons' root mean square energy", "program": "dft", "known_error": "In our tests on 11 heavy superconductors it gave 0.4 to 3.4 times the measured transition temperatures, and typically 0.8 times."}, "notes": ["The mesh of phonons stands for a supercell 13 Å wide. The electrons' smearing of 0.4 eV, with which the phonons were calculated, can hide a weak charge-density wave. For the sums over the Fermi surface, the phonons and their coupling were interpolated onto a much denser mesh.", "A transition temperature of zero means that none was found down to 0.1 K.", "It's in PBEsol since we don't run r²SCAN's linear response with spin–orbit coupling."], "caution": "Some of these results are doubtful; see the notes after them.", "structure": {"cell": {"a": 6.535, "c": 12.913}, "sites": [["In", "8i", 0.2453, 0.2453, 0.3772], ["Sb", "2a", 0, 0, 0], ["Sb", "4d", 0, 0.5, 0.25], ["Se", "2b", 0, 0, 0.5]], "relaxed_in": "r²SCAN+rVV10", "starting_structure": "a calculated one from the Alexandria database"}, "values": {"electron_phonon_coupling_lambda": 0.38, "lambda_by_the_element_that_moves": {"In": 0.2, "Sb": 0.14, "Se": 0.04}, "three_lowest_branches_share_of_lambda_percent": 36, "most_strongly_coupled_share_of_the_zone_that_gives_half_of_lambda_percent": 44, "superconducting_temperature_K": 0.0, "superconducting_temperature_at_other_mu_star_K": {"0.10": 0.19, "0.16": 0}, "superconducting_temperature_anisotropic_K": 0.0, "sommerfeld_coefficient_with_phonon_enhancement_mJ_per_K2_per_mol_of_formula_units": 6.8, "states_of_both_spins_at_fermi_level_per_eV_per_atom": 0.26, "plasma_energy_eV": 2.9, "root_mean_square_fermi_speed_1e6_m_per_s": 0.66, "coupling_weighted_logarithmic_mean_phonon_energy_meV": 6.1, "coupling_weighted_root_mean_square_phonon_energy_meV": 9.9, "lambda_times_mean_square_phonon_energy_meV2": 37, "phonon_energy_below_which_half_of_lambda_lies_meV": 4.8, "highest_phonon_energy_meV": 21}, "ground_state": {"method": "r²SCAN+rVV10", "program": "dft", "energy_above_hull_meV_per_atom": 103, "magnetic_order": "none"}, "notes_on_the_results": {"notes": ["With an eighth of the points on the mesh for the Fermi surface, λ comes out within 1%. The full mesh's density of states is within 3% of the converged one. The phonons' own mesh wasn't refined. The phonons were calculated directly at none of the wavevectors that would double the primitive cell, so an instability there could be missed."]}, "run_times": {"this_property": ["PBEsol single point, 2 runs (8 atoms): 7 s (32 k-points) and 31 s (392 k-points) on 4 vCPUs (Intel Xeon).", "PBEsol relaxation (8 atoms, 147 k-points, 3 steps): 26 s on 4 vCPUs (Intel Xeon).", "PBEsol+SOC DFPT electron–phonon coupling with its ground state, Boltzmann resistivity and Eliashberg equations (8 atoms, 243 k-points, 9-point q-mesh, 4,608-point fine k- and q-mesh): 3.5 h on 60 vCPUs (Intel Xeon).", "Together these used 210 vCPU-hours."]}}